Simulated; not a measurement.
{"formula": "ZnPtIrO6", "space_group": "P-31c", "property": "band gap and magnetic moments under pressure", "method": {"name": "r²SCAN, from cells of slightly less and more volume with the shape and atoms relaxed, at 0 K", "program": "dft", "known_error": "In our tests of r²SCAN on nine mostly stiff crystals without moments, the gap's dE/d ln V was on average 1.0 eV from the measured one and its dE/dP 7 meV per GPa, though a soft crystal's error per GPa can be many times that, and those tests say nothing of a magnet's slopes."}, "notes": ["The remaining notes are on the crystal's structure and ground state.", "The ground state's band edges weren't searched for again with spin–orbit coupling, so its gap with that may be too wide. The ground state's two gaps alone don't show whether spin–orbit coupling has inverted the bands.", "With spin–orbit coupling a gap in r²SCAN is usually too narrow, unless the bands are inverted, so it needn't be nearer the real one than the gap without.", "The magnetic orders were compared without spin–orbit coupling, which is strong on Ir, and can change which is lowest.", "r²SCAN can choose the wrong magnetic order, or give one to a crystal that really has none."], "caution": "Some of these results are doubtful; see the notes after them.", "structure": {"cell": {"a": 5.116, "c": 8.757}, "sites": [["Zn", "2b", 0, 0, 0], ["Pt", "2c", "1/3", "2/3", 0.25], ["Ir", "2d", "2/3", "1/3", 0.25], ["O", "12i", 0.0088, 0.3548, 0.6299]], "relaxed_in": "r²SCAN", "starting_structure": "a calculated one from the Alexandria database"}, "values": {"gap_slope_with_pressure_meV_per_GPa": -8.8, "gap_slope_with_log_volume_eV": 1.23, "least_direct_gap_slope_with_log_volume_eV": 1.13, "log_moment_slope_with_log_volume": 0.46, "hydrostatic_bulk_modulus_GPa": 139}, "ground_state": {"method": "r²SCAN", "program": "dft", "energy_above_hull_meV_per_atom": 95, "band_gap_eV": 0.34, "band_gap_with_spin_orbit_eV": 0.22, "magnetic_order": "antiferromagnetic", "kind_of_order_is_decided_in_this_method": false}, "notes_on_the_results": {"notes": ["With 1% less and more volume (steps of 0.01 in ln V), and the shape and atoms relaxed, in the same magnetic order, the pressure changes by +1.43 and −1.35 GPa, which is a bulk modulus of 139 GPa. Each 1% of volume changes a by 0.16% and c by 0.67%.", "The r²SCAN gap changes by −12 meV when squeezed and by +12 meV when stretched, so dE/d ln V is 1.23 eV and dE/dP is −8.8 meV per GPa.", "The least direct gap changes by −11 meV when squeezed and by +11 meV when stretched, so its dE/d ln V is 1.13 eV and its dE/dP is −8.1 meV per GPa.", "The integral of the spin density's size, which is 0.30 μB per atom, changes by −0.47% when squeezed and by +0.45% when stretched, so d ln m/d ln V is 0.46.", "Spin–orbit coupling may invert the bands, and these values, which leave it out, could then be far off.", "The remaining notes are on the crystal's structure and ground state.", "The magnetic order is undecided, since the states that were compared may fill their orbitals differently.", "In its magnetic order, a distortion strains the crystal by up to 0.3%, which is averaged out in the structure that is given.", "Without a U, the gap in r²SCAN of a compound with moments on an open d shell can be several times too narrow."]}, "run_times": {"this_property": ["r²SCAN relaxation in a fixed cell, 7 runs (36 atoms, 90 k-points, spin-polarised): from 39 s (1 step) to 2.4 min (6 steps) on 16 vCPUs, summing to 11 min.", "r²SCAN single point with band energies, 3 runs (36 atoms, 90 k-points, bands at 58 k-points, spin-polarised): 42 to 64 s each on 16 vCPUs, summing to 2.7 min.", "Together these used 3.7 vCPU-hours."]}}